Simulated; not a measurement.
{"formula": "FeWO3F2", "space_group": "Cmcm", "property": "band gap", "method": {"name": "HSE06, without phonons or spin–orbit coupling, but for the values that name the coupling", "program": "dft", "known_error": "In our tests on 44 magnetic insulators of 3d metals, HSE06 missed the measured gap, mostly an edge of absorption, by 0.7 eV on average, and was usually too wide."}, "notes": ["Those differ slightly, which adds to the error of any difference between the runs, and can by itself fail a check.", "Whether the gap is direct is judged in the zone of the magnetic cell, which is twice as large as the crystal's primitive cell and folds its bands.", "That is with the moments along c, and is only an estimate, since a magnet's band edges may be other states in the two methods.", "The remaining notes are on the crystal's structure and ground state.", "r²SCAN+U can choose the wrong magnetic order, or give one to a crystal that really has none."], "values": {"band_gap_eV": 2.46, "gap_type": "direct", "least_direct_gap_eV": 2.46, "band_gap_with_spin_orbit_eV": 2.43, "sizes_of_the_largest_moments_within_atomic_spheres_μB": {"Fe": 3.4}}, "structure": {"cell": {"a": 3.66, "b": 10.202, "c": 9.723}, "sites": [["Fe", "4a", 0, 0, 0], ["W", "4c", 0, 0.2713, 0.25], ["O", "4c", 0, 0.8149, 0.25], ["O", "8f", 0, 0.1616, 0.111], ["F", "8f", 0, 0.431, 0.1103]], "relaxed_in": "r²SCAN+U (U = 2.5 eV on Fe and 3 eV on W)", "starting_structure": "a calculated one from the Open Quantum Materials Database"}, "ground_state": {"method": "r²SCAN+U", "program": "dft", "energy_above_hull_meV_per_atom": 6, "band_gap_eV": 2.04, "band_gap_with_spin_orbit_eV": 2.02, "magnetic_order": "antiferromagnetic"}, "notes_on_the_results": {"notes": ["The gap with spin–orbit coupling is HSE06's, less the 0.03 eV that the coupling takes from the gap in r²SCAN+U on this structure.", "The remaining notes are on the crystal's structure and ground state.", "The crystal's relaxation began in space group P2_1/m with 14 atoms in the primitive cell, and ended within 0.03 Å of the higher symmetry of space group Cmcm."]}, "run_times": {"this_property": ["HSE06 single point with band energies (28 atoms, 24 k-points, bands at 4 k-points, spin-polarised): 2.8 min on 16 vCPUs (AMD EPYC).", "PBEsol+U single point, 2 runs (28 atoms, 8 k-points, spin-polarised): 12 to 25 s each on 4 vCPUs (AMD EPYC).", "PBEsol+U search for the lowest filling of the orbitals (28 atoms, 8 k-points, spin-polarised, light settings): 4.3 min on 4 vCPUs (AMD EPYC).", "HSE06 single point with band energies (28 atoms, 24 k-points, bands at 4 k-points, spin-polarised): 7.6 min on 16 vCPUs (AMD EPYC).", "Together these used 3.1 vCPU-hours."]}}